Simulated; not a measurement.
{"step": "C6H6* → cyclo[CCHCHCHCHCH]* + H*", "abbreviations": {"C6H6": "benzene, C6H6"}, "face": "hexagonal MoSi₂(10-11)", "about": "Part of a network of reactions for the thermal atomic layer deposition of MoSi2 on itself. The slab was cut from the crystal at rev-vdW-DF2's lattice (a = 4.612, c = 6.600 Å), and is 6.8 Å thick, with its lowest 45% of atoms held and Si outermost. In rev-vdW-DF2 it had the lowest surface energy, by only 0.7%, of 24 endings of 6 low-index faces that aren't polar, each in its smallest cell, at chemical potentials midway between those of the film's equilibria with its two neighbouring solids. In rev-vdW-DF2's tests of this slab with Cl, CO and an adatom, a finer k-mesh than the energies' moved an energy of adsorption by up to 0.02 eV (1.5%), a wider cell (where the site was the same) by 0.02 eV (1.3%), and more held layers by 0.03 eV (2.0%), where the percentages are of those energies' mean size. The solid MoSi2 of a cycle's reactions is the usual form, against which this one's static energy is +0.028 eV an atom in rev-vdW-DF2. The film is taken to be this form of the crystal, though it may grow in another, or be amorphous.", "method": "Plane-wave PAW DFT in our DFT code. rev-vdW-DF2 made the structures and vibrations, from starts that learned potentials proposed, and r²SCAN+rVV10, optB88-vdW and RPBE are single points on those structures. optB88-vdW is close kin to rev-vdW-DF2, so their agreement shows little, and RPBE has no dispersion, so it binds large fragments too weakly. A star marks what is adsorbed. Each fragment is alone in its cell on a clean face, where a film that grows is crowded and rough. Energies are electronic, with no zero-point energy unless they say so. The slab is Mo18Si42, with its lowest 27 atoms held, in a cell of 1.07 nm² by 25 Å, with a dipole correction. Its k-mesh is 2×2 shifted for structures and 3×3 for energies, which are extrapolated from a Gaussian smearing of 0.2 eV. Each energy had a search for lower electronic states. rev-vdW-DF2's also tested for a magnet, and the other methods have spin only where it found one. Wavenumbers are with the slab held still, so by the reduced mass the stretch of a bond to one of its atoms is too low, by up to about half where that atom is much the lighter. Reactants and products are each at their lowest found, and apart, from runs that aren't among those timed here. Free molecules and solids were relaxed in rev-vdW-DF2 too, in cells and meshes of their own, and each method has one cutoff for them and the slab. Atoms count as bonded within 1.22 times the sum of their covalent radii plus 0.1 Å, and hollows of different stacking aren't told apart.", "search": "The learned potential PET-MAD began 18 scans and 40 guesses with the bonds half made, and refined the lowest, which it also tried at 24 other places. Another learned potential climbed from 32 copies of the lowest tops. DFT tried 4 of the lowest paths, and a lower one may exist. Moves between sites and conformers are taken to be faster than the step. One calculator jumped between all these structures, which is the likely cause of any warning on its trajectory's energy.", "known_errors": ["Against 15 barriers of small molecules on Ru, Rh, Ir and NiAl, derived from measurements (three are those of functionals that match molecular beams, one of them RPBE), the mean absolute error was 0.41 eV (46% of the mean size) in rev-vdW-DF2, 0.50 (55%) in r²SCAN+rVV10, 0.35 (39%) in optB88-vdW and 0.16 (18%) in RPBE. On average rev-vdW-DF2 put the 7 from the gas 0.56 eV (77%) too low, the 5 splittings on the surface 0.29 eV (31%) too low and the 3 recombinations 0.28 eV (22%) too high. In rev-vdW-DF2, 29 differences between them of over 0.2 eV (0.87 on average) were 58% off, and 86% had the right sign. So rev-vdW-DF2 missed our pass mark (0.2 eV and 25%, with differences under 50% off and 85% right in sign). RPBE met it. Trends between faces are barely tested. No measured case had a halogen, a precursor or a large ligand, or was on Mo or a silicide.", "A random 162 steps were searched again on PET-MAD alone, about three times as hard and from another seed. In rev-vdW-DF2 its top was over 0.1 eV lower (about 14% of a typical barrier) in 24, and that much higher in 11. Only 10 of the lower ones were converged saddles that lead to the products, and those were at most 0.5 eV lower.", "As a test of the program alone, VASP made r²SCAN+rVV10 single points on the same structures for 1099 steps of smaller fragments without spin. Its barriers differed from our DFT code's by a mean 0.004 eV (0.6% of their mean size), and by at most 0.03."], "outcome": "The top is a saddle that was converged on DFT's forces, with a negative curvature along its mode. DFT relaxations from its two sides gave the structures before and after it. Those could stop at 0.05 eV/Å, so either may be a shelf and no true minimum.", "top_above_the_reactants_eV": {"rev-vdW-DF2": 1.02, "r²SCAN+rVV10": 0.93, "optB88-vdW": 1.15, "RPBE": 1.03, "range": "0.22 eV, 21% of their mean size (0.22 eV without RPBE)"}, "top_above_the_free_molecule_eV": {"rev-vdW-DF2": 0.52, "r²SCAN+rVV10": 0.42, "optB88-vdW": 0.55, "RPBE": 1.27, "range": "0.85 eV, 123% of their mean size (0.13 eV without RPBE)", "signs": "agree"}, "reaction_energy_eV": {"rev-vdW-DF2": -0.26, "r²SCAN+rVV10": -0.44, "optB88-vdW": -0.19, "RPBE": -0.19, "range": "0.25 eV, 93% of their mean size (0.25 eV without RPBE)", "signs": "agree"}, "rates": {"about": "By transition-state theory, at kT/h over the highest in free energy of the top and the two sides, with no tunnelling, diffusion or count of equivalent paths. Where two fragments meet, a constant is per site, and is to be multiplied by both coverages. The adsorbate's atoms vibrate harmonically on a rigid slab, with imaginary modes and those under 50 cm⁻¹ raised to that, which understates the entropy of what is loosely bound.", "°C": [200, 300, 400], "forward": {"rev-vdW-DF2_zero_point_change_to_the_top_eV": -0.19, "rev-vdW-DF2_prefactor_over_the_top_at_300_°C_per_s": "6.5e+11", "log10_rate_constant_per_s": {"rev-vdW-DF2": [2.9, 4.5, 5.7], "r²SCAN+rVV10": [3.9, 5.3, 6.3], "optB88-vdW": [1.6, 3.4, 4.7], "RPBE": [2.8, 4.4, 5.6], "range": [2.3, 1.9, 1.6], "range_without_RPBE": [2.3, 1.9, 1.6]}}, "backward": {"rev-vdW-DF2_zero_point_change_to_the_top_eV": -0.08, "rev-vdW-DF2_prefactor_over_the_top_at_300_°C_per_s": "7.7e+12", "log10_rate_constant_per_s": {"rev-vdW-DF2": [0.1, 2.4, 4.0], "r²SCAN+rVV10": [-0.9, 1.5, 3.3], "optB88-vdW": [-0.6, 1.8, 3.5], "RPBE": [0.6, 2.8, 4.4], "range": [1.5, 1.3, 1.1], "range_without_RPBE": [1.0, 0.9, 0.7]}}, "from_the_gas": {"about": "Of an ideal gas that is trapped at every collision, and then either leaves or takes this step, on 15 sites a nm².", "collisions_per_site_and_s_at_10_Pa": [9100.0, 8300.0, 7700.0], "log10_chance_per_collision": {"rev-vdW-DF2": [-7.4, -6.5, -5.9], "r²SCAN+rVV10": [-6.3, -5.6, -5.1], "optB88-vdW": [-7.7, -6.8, -6.1], "RPBE": [-15.3, -13.1, -11.5], "range": [9.0, 7.5, 6.4], "range_without_RPBE": [1.4, 1.2, 1.0]}}}, "in_rev-vdW-DF2": {"apart": {"C6H6*": "no bond to the slab", "cyclo[CCHCHCHCHCH]*": "C to 1 Si", "H*": "H to 1 Mo and 1 Si"}, "along_the_path": {"before": {"eV_against_the_top_on_the_structures_mesh": -1.0, "parting_C1–H2_Å": 1.09, "bonded": "no bond to the slab"}, "top": {"eV_against_the_top_on_the_structures_mesh": 0.0, "parting_C1–H2_Å": 1.33, "bonded": "C to 1 Si; H to 1 Si"}, "after": {"eV_against_the_top_on_the_structures_mesh": -0.74, "parting_C1–H2_Å": 2.61, "bonded": "C to 1 Si; H to 1 Si"}}, "at_the_top": {"bonds_to_the_slab_Å": {"C1–Si(s)": [1.97], "H2–Si(s)": [1.81]}, "own_bonds_Å": {"C1–H2": 1.33, "C1–C3": 1.44, "C3–C5": 1.38, "C5–C7": 1.4, "C7–C9": 1.4, "C1–C11": 1.44, "C9–C11": 1.39}, "bader_charge_e": -0.52, "bader_charges_e": {"C1": -0.6, "C3": -0.02, "C5": -0.0, "C7": -0.01, "C9": -0.0, "C11": -0.02}, "work_function_eV": {"clean": 5.07, "with_it": 4.18}, "largest_move_of_a_slab_atom_Å": 0.37, "wavenumbers_cm-1": "556i 50 54 75 160 182 246 373 475 598 635 657 721 782 875 898 923 958 968 979 1010 1032 1078 1148 1180 1270 1328 1415 1441 1522 1569 3060 3061 3082 3088 3105", "structure_Å": "C1 0.00 0.00 1.77; H2 0.96 -0.79 1.28; C3 0.61 1.04 2.54; H4 1.34 1.71 2.06; C5 0.31 1.20 3.89; H6 0.80 2.00 4.45; C7 -0.62 0.36 4.51; H8 -0.86 0.50 5.57; C9 -1.25 -0.65 3.78; H10 -1.98 -1.30 4.26; C11 -0.95 -0.84 2.44; H12 -1.44 -1.65 1.89; Si(s) -0.36 0.47 -0.11; Si(s) 1.78 -1.65 -0.08"}}, "notes": ["In RPBE the reactant lies above the free molecule at this structure, so that method's rates here mean little.", "No barrier was sought between the gas and its adsorbed state."], "run_times": ["a search for a fragment's poses with the learned potential PET-MAD (72 atoms): 733 s on 16 vCPUs (Intel Xeon).", "a search for a step's saddles with the learned potential PET-MAD (72 atoms): 989 s on 16 vCPUs (Intel Xeon).", "rev-vdW-DF2 search for a saddle and its ends in our DFT code, with the learned potential PET-MAD choosing the steps, 2 runs (72 atoms): 428 to 1,411 s each on 16 vCPUs (AMD EPYC, Intel Xeon).", "rev-vdW-DF2 relaxation of a slab in our DFT code (60 atoms): 35 s on 16 vCPUs (Intel Xeon).", "rev-vdW-DF2 single point on a slab in our DFT code, with a search for lower electronic states, 3 runs (60 to 72 atoms): 21 to 159 s each on 16 vCPUs (AMD EPYC, Intel Xeon).", "r²SCAN+rVV10 single point on a slab in our DFT code, with a search for lower electronic states, 2 runs (60 to 72 atoms): 94 to 141 s each on 16 vCPUs (Intel Xeon).", "optB88-vdW single point on a slab in our DFT code, with a search for lower electronic states, 2 runs (60 to 72 atoms): 28 to 38 s each on 16 vCPUs (AMD EPYC, Intel Xeon).", "RPBE single point on a slab in our DFT code, with a search for lower electronic states, 2 runs (60 to 72 atoms): 33 to 58 s each on 16 vCPUs (Intel Xeon).", "searches for saddles and their ends with a learned potential, and not DFT (72 atoms): 23 s on one shared H100.", "rev-vdW-DF2 force constants of an adsorbate by finite differences in our DFT code, 2 runs (72 atoms): 364 to 707 s each on 16 vCPUs (AMD EPYC)."]}